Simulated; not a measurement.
{"formula": "K2Np3VO12", "space_group": "C2/m", "property": "refractive index and optical absorption", "method": {"name": "r²SCAN by independent particles, moved to HSE06's gap, without excitons, local fields, phonons or spin–orbit coupling", "program": "dft", "known_error": "We have no test on magnets, and in our tests on 54 other crystals with direct gaps over 1.2 eV, it missed the refractive index measured below the gap by 3% on average."}, "notes": ["Spin–orbit coupling, which is left out, splits a partly filled f shell, and may change the gap and this spectrum markedly.", "The onsets share the error of HSE06's gap. We have no test on such magnets, and in our tests on four magnetic dioxides of actinides HSE06 missed the measured gap by 0.3 eV on average.", "Coordinates of k are in the reciprocal axes of the conventional cell.", "The remaining notes are on the crystal's structure and ground state.", "A partly filled 5f shell has several states in r²SCAN, and a calculation can end in one that is up to 0.1 eV per atom above the lowest, with another gap and another ranking of the magnetic orders. An order of the 5f electrons can distort a crystal far more here than it really does: in our tests it strained a cubic one by 3.5%.", "The ground state's moments on neptunium are the spins alone, without the orbital moments that spin–orbit coupling brings. The real moments on neptunium, and their order, may be quite different, or they may vanish.", "r²SCAN puts the filled 5f levels of neptunium too high and the empty ones too low, so the real gap may be much wider than r²SCAN's, as it was by 1.5 to 2 eV in our tests of three dioxides.", "With spin–orbit coupling a gap in r²SCAN is usually too narrow, so it needn't be nearer the real one than the gap without.", "r²SCAN can choose the wrong magnetic order, or give one to a crystal that really has none."], "caution": "Some of these results are doubtful; see the notes after them.", "structure": {"cell": {"a": 12.525, "b": 7.788, "c": 7.425, "beta": 121.93}, "sites": [["K", "4i", 0.3555, 0, 0.1502], ["Np", "2a", 0, 0, 0], ["Np", "4f", 0.25, 0.25, 0.5], ["V", "2c", 0, 0, 0.5], ["O", "4i", 0.0579, 0, 0.7785], ["O", "4i", 0.3251, 0, 0.5628], ["O", "8j", 0.1229, 0.1856, 0.5557], ["O", "8j", 0.1305, 0.1838, 0.164]], "relaxed_in": "r²SCAN", "starting_structure": "a calculated one from the Alexandria database"}, "values": {"refractive_index_at_long_wavelengths": 2.06, "electronic_permittivity": 4.25, "refractive_index_at_589_nm": 2.15, "refractive_index_at_589_nm_by_polarisation": {"nearly perpendicular to the bc plane": 2.12, "along b": 2.14, "at 10° from c": 2.19}, "birefringence_at_long_wavelengths": 0.056, "birefringence_at_589_nm": 0.065, "abbe_number": null, "onset_of_direct_absorption_at_1_per_μm_eV": 2.73, "onset_above_band_gap_eV": 0.06, "onset_of_direct_absorption_at_10_per_μm_eV": 4.39, "direct_absorption_at_589_nm_per_μm": 0, "efficiency_of_an_ideal_solar_cell_0.5_μm_thick_by_direct_absorption_percent": 7.1}, "ground_state": {"method": "r²SCAN", "program": "dft", "energy_above_hull_meV_per_atom": 104, "magnetic_order": "ferrimagnetic"}, "notes_on_the_results": {"notes": ["Every transition is moved up by 1.91 eV, which makes the least direct gap 2.67 eV, as in HSE06. That is also its band gap.", "The transition across r²SCAN's least direct gap, at the zone-boundary point k = (0, 0, 0.5), is forbidden or nearly so: its Kane energy 2|p|²/m is under 0.01 eV. The first transition at that point whose mean Kane energy is 1 eV or more lies 2.09 eV higher.", "Some polarisation reaches 1 per μm at 2.70 eV, and at 4.16 eV all of them do, a spread of 1.46 eV. The first polarisation lies along b and the last perpendicular to the ab plane, 90° apart.", "Up to 10 eV, the mean ε₂, smoothed by 0.1 eV, has peaks of 0.62 at 3.8 eV, 5.3 at 5.0 eV and 4.2 at 7.6 eV.", "The mean index rises by 0.0844 from 656 to 486 nm, for an Abbe number of 13.6, which doesn't count, since the crystal absorbs at or near those wavelengths.", "Sunlight (AM1.5G) offers 4.3 mA/cm² above the band gap of 2.67 eV, of which a film 500 nm thick on a mirror, with no reflection at its front, absorbs 3.3. With only the radiative loss of a perfect absorber with that gap, a film's efficiency would be 7.1%. That is as uncertain as the absorption near the edge.", "The shift exceeds the gap that it corrects, so the strength of the absorption near the edge is uncertain. Where that absorption is strong, the index is uncertain too, even at long wavelengths. In a magnet one shift for all transitions is crude, and those within an ion's own shell, which colour many such crystals, are missing. With Np, spin–orbit coupling could lower the edge by anything from almost nothing to about 1.2 eV, and no value from this spectrum is corrected for that. If p, d or f levels of Np form a band edge, spin–orbit coupling mixes them, which can brighten a weak or forbidden transition, though not one that parity forbids, and can shrink the spread between polarisations. r²SCAN misplaces the f levels of Np, so the transitions from or to them are unreliable.", "The remaining notes are on the crystal's structure and ground state.", "The crystal's relaxation began in space group R-3m with 18 atoms in the primitive cell, and didn't keep that symmetry."]}, "run_times": {"this_property": ["HSE06 single point with band energies, 2 runs (18 atoms, 3×3×3 k-mesh, bands at 6 k-points, spin-polarised): 4.9 to 8.0 min each on 16 vCPUs.", "PBEsol+U single point, 2 runs (18 atoms, 2×2×2 k-mesh, spin-polarised): 32 to 37 s each on 4 vCPUs (Intel Xeon).", "PBEsol+U search for the lowest filling of the orbitals (18 atoms, 2×2×2 k-mesh, spin-polarised, light settings): 64 s on 4 vCPUs (Intel Xeon).", "r²SCAN single point with independent-particle optics, 2 runs (18 atoms, 196 k-points, spin-polarised): 36 s (1 k-point for the optics, 66 empty bands) and 19 min (103 empty bands, k·p interpolation between the k-points) on 16 vCPUs.", "Together these used 8.7 vCPU-hours."]}}